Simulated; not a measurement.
{"formula": "Sr2CaWO6", "space_group": "Fm-3m", "property": "Seebeck coefficient against doping and temperature", "of": {"carriers": "holes"}, "method": {"name": "Boltzmann equation at a constant relaxation time, on HSE06's bands with spin–orbit coupling, as our own script fitted them to its levels and r²SCAN's", "program": "The DFT code and BoltzTraP2 26.3.1", "known_error": "In our only tests with gaps over 1 eV in r²SCAN, on three oxides and TiCoSb, whose gaps reach 2.2 eV, it fell short of all 14 measured coefficients, typically by a third."}, "notes": ["BoltzTraP2 interpolated the bands from 76 k-points that symmetry leaves distinct, and misses further points near the edges by about 1 meV.", "Each mass is that of one parabolic band with as many holes and the same conductivity or Seebeck coefficient.", "While one sign of carrier conducts, the coefficient depends on how the relaxation time changes with energy, and not on its length. The second set of values has scattering in proportion to the density of states, which in doped crystals missed measurements by more, nearly always falling short, and sometimes had the wrong sign.", "Doping only moves the Fermi level in the static crystal's bands, which is crude at 10²¹ per cm³. Phonon drag and polarons are left out, and whether the crystal can be so doped or so heated isn't calculated.", "The remaining notes are on the crystal's structure and ground state.", "In a wide-gap oxide of Ti, V, Nb, Ta, Mo or W, the gap in r²SCAN is typically 0 to 15% below the measured edge of absorption, by our tests."], "caution": "Some of these results are doubtful; see the notes after them.", "structure": {"cell": {"a": 8.262}, "sites": [["Sr", "8c", 0.25, 0.25, 0.25], ["Ca", "4a", 0, 0, 0], ["W", "4b", 0.5, 0.5, 0.5], ["O", "24e", 0.2687, 0, 0]], "relaxed_in": "r²SCAN", "starting_structure": "a calculated one from the Materials Project"}, "values": {"net_doping_per_cm3": [1e+18, 1e+19, 1e+20, 1e+21], "seebeck_coefficient_microvolt_per_K": {"300 K": [740, 542, 345, 162], "600 K": [816, 618, 419, 223], "900 K": [848, 650, 451, 253]}, "seebeck_coefficient_with_scattering_by_density_of_states_microvolt_per_K": {"300 K": [676, 478, 286, 129], "600 K": [783, 585, 388, 201], "900 K": [826, 627, 429, 234]}, "conductivity_over_relaxation_time_1e18_per_ohm_m_s": {"300 K": [0.012, 0.12, 1.2, 12], "600 K": [0.012, 0.12, 1.2, 12], "900 K": [0.011, 0.11, 1.1, 11]}, "fermi_level_below_the_valence_band_top_eV": {"300 K": [-0.15, -0.09, -0.03, 0.05], "600 K": [-0.36, -0.24, -0.12, 0.01], "900 K": [-0.59, -0.41, -0.23, -0.04]}, "conductivity_mass_in_electron_masses": {"300 K": [2.3, 2.3, 2.3, 2.3], "600 K": [2.3, 2.3, 2.4, 2.4], "900 K": [2.5, 2.5, 2.5, 2.6]}, "seebeck_mass_in_electron_masses": {"300 K": [6.7, 6.8, 6.8, 6.8], "600 K": [6.1, 6.1, 6.1, 5.9], "900 K": [5.2, 5.2, 5.2, 5.0]}, "highest_power_factor_over_relaxation_time_1e10_W_per_m_K2_s": {"300 K": 32, "600 K": 59, "900 K": 70}, "doping_at_that_power_factor_per_cm3": {"300 K": 1e+21, "600 K": 1e+21, "900 K": 1e+21}, "seebeck_coefficient_at_that_power_factor_microvolt_per_K": {"300 K": 162, "600 K": 223, "900 K": 253}, "gap_of_these_bands_eV": 4.26}, "ground_state": {"method": "r²SCAN", "program": "dft", "energy_above_hull_meV_per_atom": 68, "magnetic_order": "none"}, "notes_on_the_results": {"notes": ["The bands are r²SCAN's, corrected by a fit to HSE06's own levels at 52 k-points. Near the edges the fit misses a point that is left out of it by about 2 meV, on average.", "The bands have a gap of 4.26 eV, against a gap of 3.25 eV in r²SCAN with spin–orbit coupling.", "Within 0.3 eV of their top, the valence bands have maxima at Γ (one valley, shared by 2 bands) and at Γ (one valley, 0.02 eV lower).", "The highest power factor is sought among the dopings of 10¹⁷ to 10²¹ per cm³ that give the coefficient the carriers' own sign, and leave the Fermi level within 0.5 eV of the gap. At 300, 600 and 900 K it is still rising at one of those limits.", "The remaining notes are on the crystal's structure and ground state.", "The crystal lies 68 meV per atom above another structure of this formula, a measured one (COD 2104688) in space group P2_1/c."]}, "run_times": {"this_property": ["r²SCAN+SOC single point with band energies, 4 runs (10 atoms, 4×4×4 k-mesh): from 9 s (bands at 6 k-points) to 15 s (bands at 11 k-points) on 4 vCPUs (AMD EPYC), summing to 49 s.", "r²SCAN+SOC single point with band energies (10 atoms, 4×4×4 k-mesh, bands at 63 k-points): 12 s on 16 vCPUs (AMD EPYC).", "Gaussian-process model of a hybrid's correction to the bands, 3 runs: 1 to 2 s each on 4 vCPUs (AMD EPYC), summing to 5 s.", "HSE06+SOC single point with band energies, 2 runs (10 atoms, 3×3×3 k-mesh, light settings): 39 s (bands at 20 k-points) and 50 s (bands at 28 k-points) on 16 vCPUs (AMD EPYC).", "BoltzTraP2, band interpolation and Boltzmann transport (10 atoms, 12 bands, 76 irreducible k-points): 7 s on 4 vCPUs (AMD EPYC).", "BoltzTraP2, band interpolation and search for valleys (10 atoms, 12 bands, 76 irreducible k-points): 3 s on 4 vCPUs (Intel Xeon).", "Together these used 31 vCPU-minutes."]}}